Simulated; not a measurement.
{"formula": "LaPdGeP", "space_group": "P4/nmm", "property": "plasma frequency and Fermi velocity", "method": {"name": "r²SCAN", "program": "The DFT code and BoltzTraP2 26.3.1", "known_error": "In our tests on 28 metals, its plasma frequencies missed the measured ones by 13% in the median and were mostly too high, most of all in the magnets Fe and FeSn, at 1.7 and 2.6 times the measured."}, "notes": ["BoltzTraP2 interpolated the bands from 300 irreducible k-points. The sums over the Fermi surface are at 300 K, without spin–orbit coupling. The plasma frequency is Drude's, unscreened. All electrons are taken to have one mean free path λ, which isn't calculated. Correlations that make electrons heavier are left out."], "values": {"plasma_frequency_eV": 3.75, "rms_fermi_velocity_1e5_m_per_s": 5.21, "resistivity_times_mean_free_path_1e-16_ohm_m2": 18.7, "lowest_plasma_frequency_eV": 2.14, "highest_plasma_frequency_eV": 4.34, "resistivity_times_mean_free_path_along_best_axis_1e-16_ohm_m2": 14.0, "resistivity_times_mean_free_path_along_worst_axis_1e-16_ohm_m2": 57.1}, "structure": {"origin_choice": 2, "cell": {"a": 4.221, "c": 9.65}, "sites": [["La", "2c", 0.25, 0.25, 0.3139], ["Pd", "2a", 0.75, 0.25, 0], ["Ge", "2c", 0.25, 0.25, 0.8628], ["P", "2c", 0.25, 0.25, 0.6241]], "relaxed_in": "r²SCAN", "starting_structure": "a calculated one from the Alexandria database"}, "ground_state": {"method": "r²SCAN", "program": "dft", "energy_above_hull_meV_per_atom": 47, "magnetic_order": "none"}, "notes_on_the_results": {"notes": ["The plasma frequency is 4.34 eV in the ab plane and 2.14 along c, with a root mean square of 3.75. On their own k-mesh, these sums have 0.43 states per eV and atom at the Fermi level.", "The resistivity times λ is 14.0 × 10⁻¹⁶ Ω m² in the ab plane and 57.1 along c, with a harmonic mean of 18.7."]}, "run_times": {"this_property": ["r²SCAN single point with band energies, 2 runs (8 atoms, 256 k-points): 16 s (bands at 56 k-points) and 17 s (bands at 126 k-points) on 4 vCPUs (AMD EPYC).", "r²SCAN single point with band energies, 3 runs (8 atoms, 256 k-points): from 10 s (bands at 300 k-points) to 12 s (bands at 320 k-points) on 16 vCPUs (AMD EPYC), summing to 33 s.", "BoltzTraP2, band interpolation and Boltzmann transport, 3 runs (8 atoms, 4 bands): from 4 s (56 irreducible k-points) to 5 s (300 irreducible k-points) on 4 vCPUs (AMD EPYC), summing to 13 s.", "Together these used 12 vCPU-minutes."]}}